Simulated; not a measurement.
{"formula": "K3TlTe2", "space_group": "Ibam", "property": "Bader charges", "method": {"name": "r²SCAN+rVV10, with Bader's analysis of the density", "program": "our DFT code", "known_error": "In our tests on over 100 crystals, our DFT code's and VASP's mean charges of an element differed by 0.01 e in the median, and by about 0.3 e at most, in perchlorates, where our DFT code's match a calculation with all the electrons."}, "notes": ["Sites are numbered by element in the order of the structure's list, and are given only where an element's atoms differ by 0.05 e or more.", "A Bader charge is not an oxidation state: in a salt it's usually smaller, and in an alloy it also counts how the atoms share the space.", "Our own script averages the atoms' charges, and gives any maximum of the density on a bond between two like atoms of a non-metal or metalloid to those atoms.", "The values leave out spin–orbit coupling.", "The remaining notes are on the crystal's structure and ground state.", "The gap in r²SCAN+rVV10 is typically 20 to 30% too narrow, by our tests."], "structure": {"cell": {"a": 7.218, "b": 17.94, "c": 7.24}, "sites": [["K", "4a", 0, 0, 0.25], ["K", "8j", 0.2369, 0.3211, 0], ["Tl", "4b", 0.5, 0, 0.25], ["Te", "8j", 0.251, 0.6268, 0]], "relaxed_in": "r²SCAN+rVV10", "starting_structure": "a calculated one from the Alexandria database"}, "values": {"mean_charges_e": {"K": 0.78, "Tl": 0.25, "Te": -1.29}, "charges_of_unlike_sites_e": {"K1": 0.74, "K2": 0.8}, "mean_basin_volumes_Å3": {"K": 24.6, "Tl": 35.8, "Te": 62.2}}, "ground_state": {"method": "r²SCAN+rVV10", "program": "our DFT code", "energy_above_hull_meV_per_atom": 36, "magnetic_order": "none"}, "run_times": {"this_property": ["Our DFT code, r²SCAN+rVV10 single point with Bader charges (12 atoms, 75 k-points): 33 s on 4 vCPUs (Intel Xeon)."]}}